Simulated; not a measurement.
{"fragment": "O2", "formula": "O2", "covered_by": "O*, 9 in the cell, or 7.3 a nm²", "face": "tetragonal MoSi₂(112)", "about": "Part of a network of reactions for the thermal atomic layer deposition of MoSi2 on itself. The slab was cut from the crystal at rev-vdW-DF2's lattice (a = 3.215, c = 7.867 Å), and is 8.3 Å thick, with its lowest 57% of atoms held and Si outermost. In rev-vdW-DF2 it had the lowest surface energy of 19 endings of 9 low-index faces that aren't polar, each in its smallest cell, at chemical potentials midway between those of the film's equilibria with its two neighbouring solids. In rev-vdW-DF2's tests of this slab with Cl, CO and an adatom, a finer k-mesh than the energies' moved an energy of adsorption by up to 0.02 eV (1.8%), a wider cell (where the site was the same) by 0.03 eV (2.3%), and more held layers by 0.09 eV (7.4%), where the percentages are of those energies' mean size. Its outer atoms shift off their symmetric places, in patterns that lie within 0.02 eV a cell of one another. The film is taken to be this form of the crystal, though it may grow in another, or be amorphous.", "method": "Plane-wave PAW DFT in our DFT code. rev-vdW-DF2 made the structures and vibrations, from starts that learned potentials proposed, and r²SCAN+rVV10, optB88-vdW and RPBE are single points on those structures. optB88-vdW is close kin to rev-vdW-DF2, so their agreement shows little. RPBE has no dispersion, so it binds large fragments too weakly, to the slab and to each other. A star marks what is adsorbed. Energies are electronic, with no zero-point energy unless they say so. PET-MAD ran with D3 dispersion. The slab is Mo24Si60, with its lowest 48 atoms held, in a cell of 1.24 nm² by 22.5 Å, with a dipole correction. Its k-mesh is 2×2 shifted for structures and 3×3 for energies, which are extrapolated from a Gaussian smearing of 0.2 eV. Each energy had a search for lower electronic states. rev-vdW-DF2's also tested for a magnet, and the other methods have spin only where it found one. In a bond or a structure the slab's atoms are marked (s) and the layer's (l), and z is from the slab's highest atom under the layer alone. Atoms count as bonded within 1.22 times the sum of their covalent radii plus 0.1 Å, and hollows of different stacking aren't told apart. Wavenumbers are with the slab held still, so by the reduced mass the stretch of a bond to one of its atoms is too low, by up to about half where that atom is much the lighter. The layer is held still too, so the stretch of a heavy atom's bond to one of its light atoms can be several times too low. The layer's copies are spectators, and whatever the equation names is added to them. Every structure has that same count, which stay whole on the slab but are arranged anew, and its energy is taken against the layer alone, as its own search arranged it, which needn't be the lowest way. What is added can squeeze the spectators into the rest of a small cell, which can cost more than on a wide face at this coverage. Only a metal atom that is added, bare or in a complex, may bond to spectators, and not if one of its ligands is their like. Any other bond to one counts as another species, and so as another step. Whether such a layer would form, or last at a process's temperature, isn't tested here.", "the_layer_alone_in_rev-vdW-DF2": {"copies_by_their_bonds": {"O to 1 Mo and 2 Si": 5, "O to 2 Si": 4}, "it_rebuilds_the_face": "It moves atoms of the slab by up to about 1.4 Å."}, "known_errors": ["Against 9 binding energies of H, O and small molecules on Ru, Rh and Ir, derived from measurements, the mean absolute error was 0.33 eV (29% of the mean size) in rev-vdW-DF2, 0.49 (43%) in r²SCAN+rVV10, 0.33 (29%) in optB88-vdW and 0.29 (25%) in RPBE. In rev-vdW-DF2, all of them were too strong. RPBE's error is mostly that of NH₃ and two alkanes, which it binds too weakly or not at all. In rev-vdW-DF2, 7 differences between them of over 0.2 eV (0.61 on average) were 25% off, and 100% had the right sign. So rev-vdW-DF2 missed our pass mark (0.2 eV and 25%, with differences under 50% off and 85% right in sign). Trends between faces are barely tested. No measured case had a halogen, a precursor or a large ligand, or was on Mo or a compound.", "That check is of clean faces. Among spectators only two values were checked, water's binding among O on Ru and CO's barrier to burning among O on Rh (with 0.44 of a layer, against the measured 0.5), and the mean absolute error was 0.18 eV (20% of the mean size) in rev-vdW-DF2, 0.33 (37%) in r²SCAN+rVV10, 0.18 (21%) in optB88-vdW and 0.27 (30%) in RPBE. These are too few for a pass.", "A lower arrangement may exist. A fragment that is no step's reactant has seldom had such a start.", "Of 161 random states and tops on covered faces, a search twice as long from another seed found one lower by over 0.1 eV for 29 (18%), by 1.12 eV at most, and only a higher one for 25. It found one for 1 of the 2 that had none.", "In 14 random cases with no spin in the narrower cells, VASP's r²SCAN+rVV10 gave the saddles' heights over their two ends within 0.008 eV of this program's on average (1.0% of their mean size), and 0.04 eV at worst."], "search": "The learned potential PET-MAD relaxed 56 starts, and then 48 changes to the lowest. The starts brought the free molecule down onto the layer or into a hole in it, or took its poses from the clean face, so a lower form may lie behind a barrier. One more had DFT's state on the clean face, held while the spectators settled. Some were set aside, as it broke up (28 starts); one of the slab's atoms left its site (1 start). Another learned potential relaxed the lowest again. DFT relaxed 5 of the proposed structures.", "reaction": "O2(g) → O2*", "its_energy_eV": {"covered": {"r²SCAN+rVV10": -3.79, "optB88-vdW": -3.8, "RPBE": -2.97, "signs": "agree"}}, "in_rev-vdW-DF2": {"bonded": "O to 1 Si (×2)", "bonds_to_the_slab_Å": {"O1–Si(s)": [1.73], "O2–Si(s)": [1.71]}, "own_bonds_Å": {"O1–O2": 1.48}, "bader_charge_e": -1.58, "bader_charges_e": {"O1": -0.77, "O2": -0.8}, "work_function_eV": {"the_layer_alone": 5.24, "with_it": 5.59}, "to_the_nearest_spectators_Å": ["O1–O(l) 2.66", "O2–O(l) 2.71", "O1–O(l) 2.79"], "structure_Å": "O1 0.00 0.00 1.17; O2 -1.47 0.13 1.24; Si(s) 0.76 1.04 0.01; Si(s) -2.18 0.76 -0.18; O(l) 2.26 0.18 -0.22; O(l) -3.76 1.13 0.21; O(l) 1.27 2.45 0.76"}, "notes": ["So that value says nothing of the layer's effect, and isn't given."], "doubts": ["Some of these results are doubtful; see the notes after them."], "notes_on_the_results": {"doubts": ["O2*, with the layer, moves an atom of the slab by about 1.56 Å, so it doesn't simply lie on the face as that was cut.", "In rev-vdW-DF2 2 of 5 starts of O2* didn't stay as they were. The lowest of those became 2 O*, 4.78 eV below the given state, which may be short-lived.", "On PET-MAD 29 of 56 starts of O2* broke up, so it may split where it reaches the slab, as most of those starts put it in a ready hole in the layer. Its state is only the lowest that stayed whole."]}, "run_times": ["a search for a fragment's layers with the learned potential PET-MAD (105 atoms): 2,355 s on 16 vCPUs (AMD EPYC).", "anneals by molecular dynamics, and relaxations with a learned potential, and not DFT (93 atoms): 99 s on one shared H100.", "relaxations with a learned potential, and not DFT, 2 runs (93 to 95 atoms): 1 to 2 s each on one shared H100.", "rev-vdW-DF2 relaxation of a slab in our DFT code, 10 runs (93 to 95 atoms): 51 to 920 s each on 16 vCPUs (AMD EPYC, Intel Xeon).", "rev-vdW-DF2 single point on a slab in our DFT code, with a search for lower electronic states, 6 runs (93 to 95 atoms): 26 to 237 s each on 16 vCPUs (AMD EPYC, Intel Xeon).", "a search for a fragment's poses with the learned potential PET-MAD (86 atoms): 412 s on 16 vCPUs (AMD EPYC).", "a search for a fragment's poses among spectators with the learned potential PET-MAD (95 atoms): 636 s on 16 vCPUs (Intel Xeon).", "a search for spectators' places around a held fragment with the learned potential PET-MAD (95 atoms): 558 s on 16 vCPUs (Intel Xeon).", "r²SCAN+rVV10 single point on a slab in our DFT code, with a search for lower electronic states, 3 runs (93 to 95 atoms): 115 to 365 s each on 16 vCPUs (AMD EPYC, Intel Xeon).", "optB88-vdW single point on a slab in our DFT code, with a search for lower electronic states, 3 runs (93 to 95 atoms): 38 to 51 s each on 16 vCPUs (AMD EPYC, Intel Xeon).", "RPBE single point on a slab in our DFT code, with a search for lower electronic states, 3 runs (93 to 95 atoms): 40 to 45 s each on 16 vCPUs (AMD EPYC, Intel Xeon).", "rev-vdW-DF2 force constants of an adsorbate by finite differences in our DFT code (95 atoms): 123 s on 16 vCPUs (AMD EPYC)."]}